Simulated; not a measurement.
{"formula": "Ti2V2Rh", "space_group": "I4/mmm", "property": "relaxed structure and formation energy", "method": {"name": "r²SCAN", "program": "dft", "known_error": "On magnetic metals in our tests, it missed measured formation enthalpies by 0.08 eV per atom and volumes by 2% on average. Its competing phases and elements may have used one too. Put on one zero, their energies agreed within 0.13 meV per atom in nine of ten, but about one magnetic run in fifty ended in another state."}, "notes": ["A learned potential took the relaxation's first steps, and DFT finished it. No distortion of lower symmetry was looked for, except any that an order of spins or orbitals brings, so the crystal may be unstable against one.", "The hull is built from a list of measured and predicted phases of these elements, in the same method. Most of those were relaxed by a learned potential and then loosely by DFT, which in a few left the potential's cell as it was.", "In our tests the cohesive energies of 22 transition metals missed by 0.4 eV per atom on average, and a compound carries its elements' errors in proportion.", "The states at the Fermi level are averaged over about 0.1 eV.", "The formation energy is relative to ω-Ti (lower in r²SCAN than its usual form), bcc V and fcc Rh.", "Our list of phases has no other structure of this formula, so none was compared."], "caution": "Some of these results are doubtful; see the notes after them.", "values": {"formation_energy_eV_per_atom": -0.411, "energy_above_hull_meV_per_atom": 0, "cohesive_energy_eV_per_atom": 5.24, "band_gap_eV": 0.0, "states_at_fermi_level_per_eV_per_atom": 0.84, "unenhanced_sommerfeld_coefficient_mJ_per_K2_per_mol_of_atoms": 1.97, "density_g_per_cm3": 6.86, "volume_Å3_per_atom": 14.56, "magnetic_order": "antiferromagnetic", "kind_of_order_is_decided_in_this_method": true, "net_moment_μB_per_formula_unit": 0.0, "dimensions_of_bonding": 3, "is_polar": false, "nearest_neighbours_Å": {"V–V": 2.56, "Ti–Rh": 2.68}, "neighbours": {"Ti": "4 Rh at 2.68 Å, 5 V (4 at 2.70 and 1 at 2.95 Å) and 5 Ti (4 at 3.07 and 1 at 3.15 Å)", "V": "8 V (4 at 2.56 and 4 at 3.07 Å), 5 Ti (4 at 2.70 and 1 at 2.95 Å) and 1 Rh at 3.17 Å", "Rh": "8 Ti at 2.68 Å, 4 Rh at 3.07 Å and 2 V at 3.17 Å"}, "lowest_mixture_of_other_formulas": [{"formula": "Ti2Rh", "space_group": "I4/mmm", "share_of_atoms": 0.6, "formation_energy_eV_per_atom": -0.667, "structure_is_from": "the Materials Project"}, {"formula": "V", "share_of_atoms": 0.4}], "energy_above_that_mixture_meV_per_atom": -11}, "structure": {"cell": {"a": 3.074, "c": 15.405}, "sites": [["Ti", "4e", 0, 0, 0.3978], ["V", "4e", 0, 0, 0.206], ["Rh", "2a", 0, 0, 0]], "relaxed_in": "r²SCAN", "before_relaxation": {"source": "a calculated one from the Alexandria database", "space_group": "I4/mmm", "cell": {"a": 3.067, "c": 15.524}, "sites": [["Ti", "4e", 0, 0, 0.397], ["V", "4e", 0, 0, 0.2063], ["Rh", "2a", 0, 0, 0]]}}, "notes_on_the_results": {"notes": ["The relaxed crystal is itself among the listed phases, one from Alexandria.", "DFT often gives a metal weak moments that the real one lacks, so this one's may not be real.", "In its magnetic order, a distortion strains the crystal by up to 0.7%, which is averaged out in the structure that is given."]}, "run_times": {"relaxation_and_ground_state": ["The learned potential PET-OMat, first guess at the structure, which DFT may not use (5 atoms): 6 s on 4 vCPUs (AMD EPYC).", "r²SCAN single point, 14 runs: from 7 s (5 atoms, 512 k-points, light settings) to 29 s (10 atoms, 256 k-points, spin-polarised, light settings) on 4 vCPUs (AMD EPYC), summing to 3.3 min.", "r²SCAN single point, 2 runs (10 atoms, spin-polarised): 17 s (288 k-points, light settings) and 34 s (800 k-points) on 16 vCPUs (AMD EPYC).", "r²SCAN relaxation, 2 runs (5 atoms, 576 k-points): 7 s (4 steps) and 18 s (6 steps) on 4 vCPUs (AMD EPYC).", "r²SCAN relaxation, 2 runs (10 atoms, spin-polarised): 24 s (280 k-points, 7 steps) and 40 s (800 k-points, 4 steps) on 16 vCPUs (AMD EPYC).", "r²SCAN single point with band energies (10 atoms, 800 k-points, bands at 286 k-points, spin-polarised): 39 s on 16 vCPUs (AMD EPYC).", "Together these used 56 vCPU-minutes."]}}